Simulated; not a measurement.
{"formula": "RbNa2AsS4", "space_group": "I-42m", "property": "band gap", "method": {"name": "HSE06, without phonons or spin–orbit coupling, but for the values that name the coupling", "program": "dft", "known_error": "In our tests on 150 semiconductors to which it gave 1 to 4 eV, HSE06 missed the measured gap by 0.3 eV on average, and was up to about 1 eV too narrow in ionic ones."}, "notes": ["Coordinates of k are in the reciprocal axes of the conventional cell."], "structure": {"cell": {"a": 7.115, "c": 8.306}, "sites": [["Rb", "2a", 0, 0, 0], ["Na", "4d", 0, 0.5, 0.25], ["As", "2b", 0, 0, 0.5], ["S", "8i", 0.1794, 0.1794, 0.3544]], "relaxed_in": "r²SCAN+rVV10", "starting_structure": "a calculated one from the Alexandria database"}, "values": {"band_gap_eV": 3.21, "gap_type": "direct", "valence_top_at": "zone-boundary point k = (0, 0, 1)", "conduction_bottom_at": "zone-boundary point k = (0, 0, 1)", "least_direct_gap_eV": 3.21, "band_gap_with_spin_orbit_eV": 3.2}, "ground_state": {"method": "r²SCAN+rVV10", "program": "dft", "energy_above_hull_meV_per_atom": 8, "band_gap_eV": 2.36, "magnetic_order": "none"}, "notes_on_the_results": {"notes": ["The gap with spin–orbit coupling is HSE06's, less the 0.01 eV that the coupling takes from the gap in r²SCAN on this structure."]}, "run_times": {"this_property": ["HSE06 single point with band energies (8 atoms, 75 k-points, bands at 1 k-point): 43 s on 16 vCPUs (AMD EPYC).", "r²SCAN single point, 2 runs (8 atoms): 4 s (75 k-points) and 10 s (192 k-points) on 4 vCPUs (AMD EPYC).", "r²SCAN single point with band energies, 2 runs (8 atoms, 75 k-points): 8 s (bands at 3 k-points) and 14 s (bands at 36 k-points) on 4 vCPUs (Intel Xeon).", "r²SCAN+SOC single point with band energies (8 atoms, 75 k-points, with a search for the band edges): 49 s on 16 vCPUs (AMD EPYC).", "Together these used 27 vCPU-minutes.", "Of these, the runs added for a study of the band edges with spin–orbit coupling used 15 vCPU-minutes."]}}